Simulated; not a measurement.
{"formula": "K3Li2NbF9", "space_group": "P-3m1", "property": "magnetocrystalline anisotropy and orbital moments", "method": {"name": "r²SCAN with spin–orbit coupling", "program": "dft", "known_error": "Our tests hardly cover such a crystal, and so don't give its error."}, "notes": ["These values belong to the calculated collinear order, which may well not be the real one, and another order would have others.", "With 4d and 5d ions we have set three insulators against measurements, whose sizes are uncertain by a factor of two or three. For SrRu₂O₆ and NaOsO₃ r²SCAN gave the measured easy axis, but a smaller size, by up to about five times, or fifteen with canting left out. For (NH₄)₂ReF₆, with rubidium standing in for its ammonium, it gave about twice the size that a powder's susceptibility suggests, and the other sign.", "The finest k-mesh has 288 points, with a smearing of 0.05 eV.", "The anisotropy is for 0 K, and includes the dipolar energy.", "The remaining notes are on the crystal's structure and ground state.", "r²SCAN can choose the wrong magnetic order, or give one to a crystal that really has none."], "caution": "Some of these results are doubtful; see the notes after them.", "values": {"spin_magnetisation_T": 0.06}, "structure": {"cell": {"a": 5.766, "c": 7.131}, "sites": [["K", "1a", 0, 0, 0], ["K", "2d", "1/3", "2/3", 0.2887], ["Li", "2d", "1/3", "2/3", 0.8778], ["Nb", "1b", 0, 0, 0.5], ["F", "3e", 0.5, 0, 0], ["F", "6i", 0.1664, 0.8336, 0.6503]], "relaxed_in": "r²SCAN", "starting_structure": "a calculated one from the Alexandria database"}, "ground_state": {"method": "r²SCAN", "program": "dft", "energy_above_hull_meV_per_atom": 42, "magnetic_order": "ferromagnetic", "kind_of_order_is_decided_in_this_method": false}, "notes_on_the_results": {"notes": ["These values may be far off, even in sign, since it is an insulator whose Nb has 1 of one spin's d orbitals, and none of the other's, over 80% full.", "The anisotropy is from self-consistent runs with spin–orbit coupling, since second variation fails for it. In r²SCAN, without the coupling, the spin moments within atomic spheres are Nb 0.48 μB. Without spin–orbit coupling, and on a rough k-mesh, the gap is about 0.8 eV. With the coupling, the narrowest in the self-consistent runs is 0.74 eV.", "The spins come out lying in the plane at right angles to c. Along c they cost 0.49 meV per magnetic atom more, so K = −0.385 MJ/m³.", "No orbital moments are given, since they come from second variation, which fails for this crystal.", "The anisotropy field 2|K|/M would be 17.1 T, but no field, magnetic hardness or energy product is given as a value where μ₀M is under 0.2 T.", "The remaining notes are on the crystal's structure and ground state.", "The magnetic order is undecided, since the lowest states are too close to rank with confidence.", "Without a U, the gap in r²SCAN of a compound with moments on an open d shell can be several times too narrow."]}, "run_times": {"this_property": ["r²SCAN single point with force-theorem magnetic anisotropy, stopped by an error (15 atoms, 100 k-points, spin-polarised): 14 s on 16 vCPUs (Intel Xeon).", "r²SCAN single point (15 atoms, 100 k-points, spin-polarised): 11 s on 4 vCPUs (AMD EPYC).", "pymatgen, Ewald sums of magnetic dipoles: 1 s on 4 vCPUs (AMD EPYC).", "r²SCAN+SOC single point, 4 runs (15 atoms): from 16 s (100 k-points) to 1.7 min (288 k-points) on 16 vCPUs, summing to 4.1 min.", "Together these used 71 vCPU-minutes."]}}